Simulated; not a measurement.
{"formula": "AgCoF3", "space_group": "R-3c", "property": "electric field gradients and quadrupole couplings", "method": {"name": "r²SCAN+U (U = 2.3 eV on Co)", "program": "dft", "known_error": "In our tests on 74 crystals, none a known magnet or with a U, 83 quadrupole couplings lay typically 10% from the measured ones, but small ones can be far off, and in four salts with nearly degenerate d orbitals Fe's Mössbauer splittings were mostly 1.6 to 3 times too large."}, "notes": ["The gradients are for atoms at rest. Vzz is the tensor's principal value of largest size. A coupling is the size of eQVzz/h, for the isotope's tabulated quadrupole moment Q (Stone, IAEA, INDC(NDS)-0833, 2021).", "The gradients are those of the magnetic state, whose order, uneven filling of the orbitals or slight distortion can give a site a gradient or an asymmetry that the structure's symmetry forbids. Where it makes a site's atoms differ, the largest is given. An NQR line leaves out the hyperfine field of that order, which would split it.", "The remaining notes are on the crystal's structure and ground state.", "In our tests on five chlorides and bromides, the gap in r²SCAN with a U was up to 1.5 eV too narrow. We have tested no fluoride, whose gap may be several eV too narrow.", "r²SCAN+U can choose the wrong magnetic order, or give one to a crystal that really has none."], "caution": "The crystal's structure or ground state is in some doubt; see the notes after the results.", "values": {"sites": {"Ag": {"Vzz_1e21_V_per_m2": 5.91, "asymmetry": 0.0}, "Co": {"Vzz_1e21_V_per_m2": 9.26, "asymmetry": 0.0, "Vzz_axis": "along c", "isotope": "59Co", "quadrupole_coupling_size_MHz": 94.0, "highest_NQR_line_MHz": 20.1}, "F": {"Vzz_1e21_V_per_m2": 6.33, "asymmetry": 0.29}}}, "structure": {"cell": {"a": 5.689, "c": 13.441}, "sites": [["Ag", "6a", 0, 0, 0.25], ["Co", "6b", 0, 0, 0], ["F", "18e", 0.4185, 0, 0.25]], "relaxed_in": "r²SCAN+U (U = 2.3 eV on Co)", "starting_structure": "a calculated one from the Alexandria database"}, "ground_state": {"method": "r²SCAN+U", "program": "dft", "energy_above_hull_meV_per_atom": 0, "magnetic_order": "antiferromagnetic"}, "notes_on_the_results": {"notes": ["By Löwdin's projections, Co's d orbitals hold 7.19 electrons, and dxy + dx²−y² − (dxz + dyz)/2 − dz² is +0.31, with z along the axis of Vzz. These counts move charge from anions to cations, so they compare only between sites with like neighbours, and to about 0.03 electron. A positive imbalance makes Vzz more positive, but uneven p orbitals, which aren't counted, often outweigh it.", "The remaining notes are on the crystal's structure and ground state.", "The electrons with a U may settle in several states, and this is the lowest that a search found in this cell."]}, "run_times": {"this_property": ["r²SCAN+U single point with electric field gradients (10 atoms, 7×7×7 k-mesh, spin-polarised): 13 s on 16 vCPUs (AMD EPYC).", "r²SCAN+U single point (10 atoms, 7×7×7 k-mesh, spin-polarised): 14 s on 16 vCPUs (AMD EPYC).", "Together these used 7.2 vCPU-minutes."]}}